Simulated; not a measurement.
{"material": "amorphous Ga₀.₉Y₀.₁O₀.₉₁N₀.₃₉ on monolayer WSe₂", "family": "amorphous insulators on monolayer channels", "design": {"channel": "WSe2", "host": "Ga", "guest": "Y", "share": 0.1, "nitrogen": 0.3}, "what": "one cell of amorphous Ga₀.₉Y₀.₁O₀.₉₁N₀.₃₉", "formula": "Ga48Y5N21O48", "method": "Quenched from the melt with the learned potential PET-MAD, which also gave the vibrations, and relaxed with its cell in r²SCAN (our DFT code). The gap with vibrations is from one snapshot, so its difference from the gap at rest is noisy. A gap is at Γ. It passes over one filled level for every 20 anions, and up to as many empty ones that are spread over fewer than ten atoms. The optical permittivity is from r²SCAN in VASP.", "check_against_measurements": {"summary": "This method failed its check, against 20 barriers for holes by photoemission on MoS₂ and WS₂ of one or more layers. A change of insulator was 1.31 eV off (root mean square), where 0.5 was allowed and predicting no change gives 1.28. The values were 1.0 eV off, and the worst, one each of TiO₂ and ZnO, 2.5 eV. Three changes of channel on silica were 0.95 eV off, against 0.57. Six conduction edges by internal photoemission were from 0.4 eV too low to 1.4 eV too high. These figures are from before hydrogen was tethered to the anions in the melt. The channel's gap, which the barrier for electrons subtracts, is unchecked, as are the density, the permittivity and the bonds.", "properties": {}}, "caveats": ["By our own rule, a cell is partly crystallised if its cations' strongest Bragg peak is over half a perfect crystal's. Glassy ones have 0.15 to 0.4 of it, and some lie between.", "The hybrid's gaps of these glasses can miss those of real films by about 2 eV either way. Silica's is 9.9 eV against a measured 8.9 (Afanas'ev and Stesmans, 2000)."], "quench_ps": 15.0, "partly_crystallised": false, "density_g_cm3": 5.172, "optical_permittivity_zz": 4.113, "gap_ev": {"r2scan": 2.153, "hse06": 3.11, "dielectric_dependent_pbe0": 3.778, "dielectric_dependent_pbe0_with_vibrations": 3.619}, "cations": {"Ga": {"anions_around": 4.188, "median_bond_angstrom": 1.91}, "Y": {"anions_around": 6.4, "median_bond_angstrom": 2.355}}, "largest_force_left_ev_angstrom": 0.049, "structure_from_learned_potential": {"lattice_angstrom": [[11.618, 0.0, 0.0], [0.0, 11.618, 0.0], [0.0, 0.0, 11.618]], "sites_fractional": [["Y", 0.6021, 0.0653, 0.0145], ["O", 0.3473, 0.7982, 0.206], ["N", 0.7927, 0.3583, 0.8688], ["O", 0.4697, 0.6797, 0.0754], ["Ga", 0.4888, 0.3193, 0.3766], ["O", 0.5349, 0.2996, 0.7733], ["O", 0.5419, 0.4678, 0.9776], ["Ga", 0.2898, 0.4004, 0.2242], ["Ga", 0.6419, 0.9697, 0.2719], ["Ga", 0.52, 0.8679, 0.5955], ["Y", 0.2576, 0.2887, 0.5196], ["O", 0.535, 0.0616, 0.1974], ["O", 0.525, 0.9619, 0.4683], ["Ga", 0.7593, 0.868, 0.5014], ["O", 0.6374, 0.2473, 0.052], ["Ga", 0.9327, 0.3182, 0.6127], ["N", 0.0869, 0.7412, 0.2159], ["Ga", 0.0412, 0.3973, 0.0901], ["N", 0.3914, 0.7855, 0.6542], ["Ga", 0.5582, 0.3799, 0.1133], ["O", 0.1508, 0.1597, 0.3946], ["N", 0.0104, 0.6233, 0.4484], ["O", 0.5735, 0.6887, 0.8267], ["Ga", 0.4092, 0.0634, 0.491], ["O", 0.8906, 0.4797, 0.6345], ["N", 0.7077, 0.4508, 0.15], ["Ga", 0.235, 0.6964, 0.2609], ["O", 0.9007, 0.452, 0.3229], ["O", 0.778, 0.9883, 0.6142], ["N", 0.3812, 0.1416, 0.6356], ["Ga", 0.824, 0.739, 0.9116], ["Ga", 0.5086, 0.448, 0.6608], ["O", 0.9132, 0.2925, 0.0724], ["O", 0.1205, 0.0783, 0.6326], ["Ga", 0.1498, 0.1483, 0.2265], ["Ga", 0.1322, 0.026, 0.4807], ["O", 0.6668, 0.463, 0.6839], ["N", 0.5465, 0.9564, 0.734], ["Ga", 0.7659, 0.3393, 0.0367], ["O", 0.1136, 0.5615, 0.7139], ["Ga", 0.7013, 0.2721, 0.7633], ["Ga", 0.2782, 0.8036, 0.541], ["N", 0.3946, 0.1854, 0.3916], ["Y", 0.1623, 0.8004, 0.8087], ["Ga", 0.363, 0.5633, 0.4436], ["N", 0.7194, 0.5293, 0.4514], ["Ga", 0.0851, 0.514, 0.5478], ["O", 0.4506, 0.1212, 0.9072], ["Ga", 0.0777, 0.8913, 0.1446], ["O", 0.4444, 0.9175, 0.9877], ["Ga", 0.9229, 0.9525, 0.939], ["Ga", 0.4305, 0.8837, 0.8246], ["O", 0.6353, 0.7721, 0.5335], ["O", 0.2489, 0.5042, 0.5501], ["O", 0.6767, 0.1228, 0.821], ["N", 0.0611, 0.3561, 0.5201], ["Ga", 0.2545, 0.4877, 0.7087], ["Ga", 0.8066, 0.5769, 0.1161], ["O", 0.2603, 0.552, 0.2066], ["O", 0.6229, 0.8108, 0.252], ["O", 0.5222, 0.3499, 0.5378], ["N", 0.9711, 0.5467, 0.119], ["O", 0.2337, 0.3312, 0.7125], ["O", 0.493, 0.6207, 0.3431], ["Ga", 0.9361, 0.2761, 0.8997], ["Ga", 0.7815, 0.1148, 0.5072], ["O", 0.1753, 0.145, 0.8492], ["N", 0.8847, 0.6155, 0.834], ["O", 0.1146, 0.6585, 0.9284], ["Ga", 0.5967, 0.6328, 0.466], ["Ga", 0.4922, 0.7279, 0.2265], ["O", 0.9347, 0.1087, 0.913], ["Ga", 0.9232, 0.0152, 0.3284], ["Ga", 0.6838, 0.3772, 0.5255], ["Ga", 0.2587, 0.082, 0.714], ["N", 0.7698, 0.2558, 0.5993], ["O", 0.479, 0.5777, 0.56], ["O", 0.1996, 0.8815, 0.0293], ["N", 0.9314, 0.823, 0.0409], ["Y", 0.2937, 0.0534, 0.9805], ["O", 0.2831, 0.9541, 0.8048], ["O", 0.2859, 0.1031, 0.1606], ["Ga", 0.0317, 0.0895, 0.7754], ["Ga", 0.7667, 0.8055, 0.1426], ["O", 0.7855, 0.8938, 0.8654], ["Ga", 0.579, 0.6312, 0.9729], ["Ga", 0.4158, 0.1592, 0.2348], ["O", 0.6572, 0.3186, 0.3667], ["N", 0.7648, 0.9843, 0.383], ["O", 0.1346, 0.7951, 0.6133], ["Ga", 0.0397, 0.6861, 0.064], ["O", 0.829, 0.6864, 0.2448], ["N", 0.4003, 0.5059, 0.7706], ["N", 0.1406, 0.319, 0.203], ["O", 0.9106, 0.152, 0.4188], ["N", 0.0627, 0.3908, 0.9205], ["O", 0.8614, 0.7558, 0.5496], ["O", 0.0141, 0.9254, 0.4417], ["N", 0.7229, 0.688, 0.0291], ["Ga", 0.7426, 0.4433, 0.308], ["Ga", 0.8572, 0.5901, 0.5126], ["Ga", 0.3521, 0.7935, 0.0402], ["Ga", 0.7056, 0.9777, 0.7563], ["N", 0.0341, 0.0317, 0.21], ["O", 0.7308, 0.9611, 0.1267], ["O", 0.3198, 0.3245, 0.9539], ["O", 0.345, 0.4135, 0.3865], ["N", 0.4403, 0.3254, 0.2037], ["O", 0.2759, 0.6983, 0.419], ["O", 0.2755, 0.9547, 0.4821], ["Ga", 0.4417, 0.3878, 0.8827], ["Ga", 0.9753, 0.6158, 0.2811], ["O", 0.0274, 0.9331, 0.8144], ["Y", 0.0011, 0.3018, 0.3511], ["Ga", 0.4963, 0.1316, 0.7557], ["Ga", 0.0295, 0.5433, 0.8537], ["Ga", 0.1922, 0.3075, 0.8644], ["Ga", 0.7954, 0.4993, 0.7728], ["Ga", 0.435, 0.6649, 0.7567], ["Ga", 0.0165, 0.7783, 0.5096], ["O", 0.3427, 0.7467, 0.8779], ["O", 0.9738, 0.2359, 0.7419]]}, "structure_after_r2scan": {"lattice_angstrom": [[11.924, -0.046, -0.236], [-0.046, 11.438, 0.051], [-0.236, 0.051, 11.43]], "sites_fractional": [["Y", 0.6018, 0.0636, 0.011], ["O", 0.3544, 0.7935, 0.1846], ["N", 0.7975, 0.3552, 0.8735], ["O", 0.4889, 0.6656, 0.0768], ["Ga", 0.4838, 0.3201, 0.3773], ["O", 0.5416, 0.2935, 0.7728], ["O", 0.5506, 0.4581, 0.9736], ["Ga", 0.2932, 0.4054, 0.2189], ["Ga", 0.6321, 0.9715, 0.2787], ["Ga", 0.5223, 0.8766, 0.5863], ["Y", 0.2531, 0.2907, 0.5128], ["O", 0.5268, 0.0596, 0.1935], ["O", 0.5121, 0.9666, 0.4533], ["Ga", 0.7645, 0.8652, 0.5065], ["O", 0.6446, 0.2431, 0.0609], ["Ga", 0.9335, 0.3189, 0.6073], ["N", 0.0962, 0.7549, 0.2115], ["Ga", 0.045, 0.4031, 0.0946], ["N", 0.3992, 0.793, 0.6508], ["Ga", 0.5653, 0.3745, 0.1164], ["O", 0.1477, 0.1615, 0.3945], ["N", 0.0126, 0.626, 0.4482], ["O", 0.5707, 0.6909, 0.8274], ["Ga", 0.3945, 0.0628, 0.4836], ["O", 0.8896, 0.4768, 0.6322], ["N", 0.7133, 0.4496, 0.1529], ["Ga", 0.2407, 0.7037, 0.2524], ["O", 0.883, 0.4402, 0.3602], ["O", 0.7746, 0.9881, 0.6183], ["N", 0.3704, 0.145, 0.628], ["Ga", 0.8312, 0.737, 0.9191], ["Ga", 0.5125, 0.4407, 0.6681], ["O", 0.9162, 0.298, 0.0866], ["O", 0.1176, 0.0853, 0.6302], ["Ga", 0.1487, 0.1511, 0.2258], ["Ga", 0.1252, 0.0263, 0.48], ["O", 0.6674, 0.4641, 0.6876], ["N", 0.5445, 0.9706, 0.727], ["Ga", 0.7701, 0.3364, 0.0412], ["O", 0.1161, 0.553, 0.7141], ["Ga", 0.7072, 0.2633, 0.7681], ["Ga", 0.2742, 0.8057, 0.5443], ["N", 0.3857, 0.1885, 0.3844], ["Y", 0.1549, 0.8102, 0.8246], ["Ga", 0.3639, 0.5676, 0.449], ["N", 0.71, 0.5294, 0.4522], ["Ga", 0.0889, 0.5134, 0.5462], ["O", 0.449, 0.1268, 0.904], ["Ga", 0.0685, 0.9043, 0.1313], ["O", 0.4478, 0.9102, 0.9745], ["Ga", 0.9224, 0.952, 0.924], ["Ga", 0.4244, 0.8839, 0.8053], ["O", 0.6358, 0.7786, 0.538], ["O", 0.2499, 0.5081, 0.5509], ["O", 0.6963, 0.1177, 0.8407], ["N", 0.0613, 0.3547, 0.5176], ["Ga", 0.2567, 0.4842, 0.7118], ["Ga", 0.8152, 0.5758, 0.1289], ["O", 0.2626, 0.5588, 0.1936], ["O", 0.6181, 0.8066, 0.2591], ["O", 0.5227, 0.3509, 0.5381], ["N", 0.9751, 0.5514, 0.1355], ["O", 0.232, 0.3261, 0.7169], ["O", 0.4897, 0.6196, 0.3522], ["Ga", 0.9385, 0.2749, 0.9045], ["Ga", 0.7816, 0.1152, 0.5071], ["O", 0.1769, 0.1439, 0.8531], ["N", 0.8891, 0.6126, 0.839], ["O", 0.1187, 0.6529, 0.9329], ["Ga", 0.5965, 0.6338, 0.4773], ["Ga", 0.4913, 0.7203, 0.2295], ["O", 0.9513, 0.1096, 0.92], ["Ga", 0.918, 0.0163, 0.3284], ["Ga", 0.6805, 0.376, 0.5306], ["Ga", 0.2531, 0.0935, 0.7138], ["N", 0.769, 0.2535, 0.6022], ["O", 0.4804, 0.5824, 0.572], ["O", 0.1764, 0.9006, 0.0119], ["N", 0.9417, 0.8231, 0.0289], ["Y", 0.2986, 0.0454, 0.9811], ["O", 0.2821, 0.9559, 0.7964], ["O", 0.2781, 0.1042, 0.158], ["Ga", 0.0339, 0.094, 0.7725], ["Ga", 0.7445, 0.8002, 0.1535], ["O", 0.7834, 0.8884, 0.8636], ["Ga", 0.5916, 0.6207, 0.9698], ["Ga", 0.4118, 0.1607, 0.2283], ["O", 0.6475, 0.3099, 0.3691], ["N", 0.7625, 0.9847, 0.3842], ["O", 0.1386, 0.7929, 0.6195], ["Ga", 0.0427, 0.6878, 0.0621], ["O", 0.8367, 0.6969, 0.2512], ["N", 0.4033, 0.4986, 0.7707], ["N", 0.145, 0.3242, 0.2067], ["O", 0.9094, 0.153, 0.423], ["N", 0.0632, 0.3892, 0.9256], ["O", 0.8618, 0.748, 0.5469], ["O", 0.0081, 0.9239, 0.4446], ["N", 0.7296, 0.683, 0.0324], ["Ga", 0.7336, 0.4343, 0.3145], ["Ga", 0.861, 0.5726, 0.4921], ["Ga", 0.3795, 0.7714, 0.023], ["Ga", 0.7014, 0.9791, 0.7584], ["N", 0.0273, 0.0383, 0.2124], ["O", 0.7206, 0.9571, 0.1311], ["O", 0.3199, 0.3279, 0.9605], ["O", 0.3449, 0.4192, 0.3851], ["N", 0.4422, 0.3303, 0.2012], ["O", 0.2817, 0.7046, 0.4152], ["O", 0.2653, 0.9554, 0.478], ["Ga", 0.441, 0.3792, 0.8861], ["Ga", 0.9902, 0.6478, 0.2827], ["O", 0.0147, 0.9347, 0.7945], ["Y", 0.9963, 0.3002, 0.3428], ["Ga", 0.4853, 0.1345, 0.7481], ["Ga", 0.0321, 0.5417, 0.8504], ["Ga", 0.1905, 0.3083, 0.8717], ["Ga", 0.8008, 0.4971, 0.7707], ["Ga", 0.4404, 0.6594, 0.7449], ["Ga", 0.0126, 0.7778, 0.5217], ["O", 0.3379, 0.7378, 0.8688], ["O", 0.9737, 0.2399, 0.7425]]}, "run_times": ["r²SCAN and HSE06 on the channel in our DFT code, 2 runs (3 to 12 atoms): 24 to 45 s each on 16 vCPUs (AMD EPYC, Intel Xeon).", "melt, quench and vibrations of the glass with PET-MAD, 6 runs (122 atoms): 3,070 to 3,179 s each on 4 vCPUs (AMD EPYC).", "r²SCAN relaxation of the glass in our DFT code, 6 runs (122 atoms): 393 to 597 s each on 16 vCPUs (AMD EPYC).", "levels of the glass in our DFT code, once with HSE06 and twice with dielectric-dependent PBE0, 6 runs (122 atoms): 424 to 635 s each on 16 vCPUs (AMD EPYC).", "melt and quench of the film with PET-MAD, 16 runs (159 atoms): 1,515 to 3,329 s each on 4 vCPUs (AMD EPYC, Intel Xeon).", "relaxation of the sheet on the film with PET-MAD and D3, 16 runs (195 atoms): 482 to 819 s each on 4 vCPUs (AMD EPYC, Intel Xeon).", "r²SCAN+rVV10 relaxation of the stack in our DFT code, 16 runs (195 atoms): 88 to 171 s each on 16 vCPUs (AMD EPYC, Intel Xeon)."]}